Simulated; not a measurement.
{"formula": "SrIn4Ga2", "space_group": "Cmmm", "property": "orbital make-up of the electronic states", "method": {"name": "r²SCAN, with Löwdin's projections of the states", "program": "our DFT code", "known_error": "In our tests on 61 crystals, our DFT code and VASP agreed within 0.05 eV on a centre and 1 point on a share nine times in ten, but another choice of orbitals often changes a share by 10 to 60% of itself, and typically moves a centre by 0.1 eV, or by 0.3 for an early metal's d and 0.7 for a metal's p."}, "notes": ["Our DFT code projects the states on free atoms' orbitals, made orthogonal by Löwdin's method, and our own script averages over energy, so counts and shares are approximate.", "A shell's centre is the mean energy of the middle 80% of its filled states, over all its element's atoms, and its marks are the means around their 10% and 90% points. Its count includes its share of the bonds, so a formally empty shell has one too.", "Energies are from the Fermi level, and states are counted down to −17 eV. A shell may have gaps between its marks, so its centre is a mean and needn't be a level. Weight in a distant band can pull a mark far out, and the centre too.", "Densities of states are of both spins, and are converged to about 5%, except beside narrow peaks and in dips. Those at the Fermi level are averaged over about 0.1 eV, so beside a steep edge they take in its tail.", "The rest of the states lies in shells that aren't named, such as most elements' outer s, or in no orbital, as between the atoms. Most metals' empty p shells aren't projected on, so their neighbours' counts and shares take in part of that weight.", "The empty d shell of Sr is projected on for the shares, and not for the counts.", "The d shell of Sr is wide enough to take in part of the neighbours' states, so its weight at the Fermi level can be too high.", "These states are calculated without spin–orbit coupling, which would split In 5p."], "structure": {"cell": {"a": 4.722, "b": 16.112, "c": 4.694}, "sites": [["Sr", "2a", 0, 0, 0], ["In", "4i", 0, 0.3163, 0], ["In", "4j", 0, 0.1775, 0.5], ["Ga", "4j", 0, 0.4223, 0.5]], "relaxed_in": "r²SCAN", "starting_structure": "a calculated one from the Alexandria database"}, "values": {"filled_shells": {"In 5s": {"electrons_per_atom": 1.2, "centre_eV": -5.1, "lower_mark_eV": -9.1, "upper_mark_eV": -1.0}, "In 5p": {"electrons_per_atom": 1.9, "centre_eV": -3.72, "lower_mark_eV": -8.3, "upper_mark_eV": -0.7}, "Ga 4s": {"electrons_per_atom": 1.2, "centre_eV": -6.38, "lower_mark_eV": -9.1, "upper_mark_eV": -1.8}, "Ga 4p": {"electrons_per_atom": 2.4, "centre_eV": -3.09, "lower_mark_eV": -7.0, "upper_mark_eV": -0.6}}, "states_at_the_fermi_level_per_eV_per_atom": 0.47, "mean_states_per_eV_per_atom_in_ranges_from_the_fermi_level": {"−1.5 to 0 eV": 0.38, "−0.3 to 0 eV": 0.42, "0 to 0.3 eV": 0.47, "0 to 1.5 eV": 0.5}, "shares_at_the_fermi_level_percent": {"In 5p": 33, "Ga 4p": 25, "In 5s": 21, "Sr 4d": 12, "Ga 4s": 4, "the rest": 5}, "states_at_the_fermi_level_per_eV_per_atom_of_its_element": {"Sr 4d": 0.39, "In 5s": 0.17, "In 5p": 0.27, "Ga 4s": 0.069, "Ga 4p": 0.41}}, "ground_state": {"method": "r²SCAN", "program": "our DFT code", "energy_above_hull_meV_per_atom": 83, "magnetic_order": "none"}, "notes_on_the_results": {"notes": ["Within 1.5 eV of the Fermi level the density of states, per eV and atom and averaged over about 0.1 eV, is highest (0.60) at +0.40 eV. Within 1.5 eV of the Fermi level it is lowest (0.34) at −0.90 eV."]}, "run_times": {"this_property": ["Our DFT code, r²SCAN single point with density of states, 2 runs (7 atoms, 8×8×8 k-mesh, 3,150-point k-mesh for the density of states): 28 to 35 s each on 16 vCPUs (AMD EPYC).", "Of these, the runs added for the analysis of the shells (methods run: r²SCAN) used 7.5 vCPU-minutes.", "Of these, the runs added for the analysis of the Fermi level (methods run: r²SCAN) used 9.3 vCPU-minutes.", "A calculation may also rest on runs that weren't added for it."]}}